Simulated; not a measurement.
{"formula": "Sc2PBr2", "space_group": "P-3m1", "property": "plasma frequency and Fermi velocity", "method": {"name": "r²SCAN+rVV10", "program": "The DFT code and BoltzTraP2 26.3.1", "known_error": "In our tests on 28 metals, its plasma frequencies missed the measured ones by 13% in the median and were mostly too high, most of all in the magnets Fe and FeSn, at 1.7 and 2.6 times the measured."}, "notes": ["BoltzTraP2 interpolated the bands from 449 irreducible k-points. The sums over the Fermi surface are at 300 K, without spin–orbit coupling. The plasma frequency is Drude's, unscreened. All electrons are taken to have one mean free path λ, which isn't calculated. Correlations that make electrons heavier are left out."], "values": {"plasma_frequency_eV": 3.27, "rms_fermi_velocity_1e5_m_per_s": 5.69, "resistivity_times_mean_free_path_1e-16_ohm_m2": 26.7, "lowest_plasma_frequency_eV": 0.51, "highest_plasma_frequency_eV": 3.98, "resistivity_times_mean_free_path_along_best_axis_1e-16_ohm_m2": 17.9, "resistivity_times_mean_free_path_along_worst_axis_1e-16_ohm_m2": null}, "structure": {"cell": {"a": 3.756, "c": 9.51}, "sites": [["Sc", "2d", "1/3", "2/3", 0.1495], ["P", "1a", 0, 0, 0], ["Br", "2d", "1/3", "2/3", 0.6695]], "relaxed_in": "r²SCAN+rVV10", "starting_structure": "a calculated one, made by putting other elements into a structure from the Materials Project or the Crystallography Open Database and relaxing it with the learned potential PET-OMat"}, "ground_state": {"method": "r²SCAN+rVV10", "program": "dft", "energy_above_hull_meV_per_atom": 0, "magnetic_order": "none"}, "notes_on_the_results": {"notes": ["The plasma frequency is 3.98 eV in the ab plane and 0.51 along c, with a root mean square of 3.27. On their own k-mesh, these sums have 0.29 states per eV and atom at the Fermi level.", "The resistivity times λ is 17.9 × 10⁻¹⁶ Ω m² in the ab plane and 1100 along c, with a harmonic mean of 26.7. A product of over 999 isn't given as a value, since it is only rough, and the k-mesh's noise can make it far too low."]}, "run_times": {"this_property": ["r²SCAN+rVV10 single point with band energies, 2 runs (5 atoms, 432 k-points): 13 s (bands at 69 k-points) and 21 s (bands at 202 k-points) on 4 vCPUs (Intel Xeon).", "r²SCAN+rVV10 single point with band energies, 3 runs (5 atoms, 432 k-points): from 4 s (bands at 320 k-points) to 6 s (bands at 449 k-points) on 16 vCPUs (AMD EPYC), summing to 15 s.", "BoltzTraP2, band interpolation and Boltzmann transport, 3 runs (5 atoms, 2 bands): from 4 s (449 irreducible k-points) to 5 s (202 irreducible k-points) on 4 vCPUs (Intel Xeon), summing to 14 s.", "Together these used 7.2 vCPU-minutes."]}}